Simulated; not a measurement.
{"formula": "KCN", "space_group": "R3m", "property": "relaxed structure and formation energy", "method": {"name": "r²SCAN", "program": "dft", "known_error": "On compounds other than oxides and halides in our tests, it missed measured formation enthalpies by 0.06 eV per atom and volumes by 1.6% on average. Its competing phases and elements may have used any of our builds. Put on one zero, their energies agreed within 0.13 meV per atom in nine of ten, but about one magnetic run in fifty ended in another state."}, "notes": ["The hull is built from a list of measured and predicted phases of these elements, in the same method. Most of those were relaxed by a learned potential and then loosely by DFT, which in a few left the potential's cell as it was.", "The formation energy is relative to bcc K, graphite and N₂ molecules.", "The gap in r²SCAN is typically 20 to 30% too narrow, by our tests."], "values": {"formation_energy_eV_per_atom": -0.348, "energy_above_hull_meV_per_atom": 150, "cohesive_energy_eV_per_atom": 4.77, "band_gap_eV": 5.5, "gap_is_direct": false, "least_direct_gap_eV": 6.13, "density_g_per_cm3": 1.87, "volume_Å3_per_atom": 19.29, "magnetic_order": "none", "dimensions_of_bonding": 3, "is_polar": true, "nearest_neighbours_Å": {"C–N": 1.17, "K–N": 2.86}, "neighbours": {"K": "4 N (1 at 2.86 and 3 at 3.11 Å) and 4 C (1 at 3.05 and 3 at 3.15 Å) [3 more C at 3.49 Å]", "C": "1 N at 1.17 Å and 4 K (1 at 3.05 and 3 at 3.15 Å)", "N": "1 C at 1.17 Å and 4 K (1 at 2.86 and 3 at 3.11 Å)"}, "shortest_distances_of_other_pairs_Å": {"K–K": 3.87}, "lowest_mixture_of_other_formulas": [{"formula": "K2CN2", "space_group": "C2/m", "share_of_atoms": 0.833, "formation_energy_eV_per_atom": -0.598, "structure_is_from": "the Materials Project"}, {"formula": "C", "share_of_atoms": 0.167}], "energy_above_that_mixture_meV_per_atom": 150}, "measured": ["Measured on KCN (Fm-3m): density 1520 kg/m³ (289 K).", "Measured on KCN (Fm-3m): density 1.553 g/cm³.", "Measured on KCN (Fm-3m): formation enthalpy -0.3904 eV/atom (298 K).", "Measured on KCN (Fm-3m): formation enthalpy -26.9 kcal/mol (298 K).", "Measured on KCN (Fm-3m): formation enthalpy -113 kJ/mol (298 K)."], "structure": {"cell": {"a": 5.321, "c": 7.08}, "sites": [["K", "3a", 0, 0, 0], ["C", "3a", 0, 0, 0.4315], ["N", "3a", 0, 0, 0.5967]], "relaxed_in": "r²SCAN", "before_relaxation": {"source": "a calculated one from the Materials Project", "space_group": "Cm", "cell": {"a": 5.743, "b": 5.447, "c": 3.96, "beta": 91.55}, "sites": [["K", "2a", 0, 0, 0], ["C", "2a", 0.4433, 0, 0.6041], ["N", "2a", 0.6091, 0, 0.4337]]}}, "notes_on_the_results": {"notes": ["DFT reaches this structure both by itself and after a learned potential has taken the relaxation's first steps. No distortion of lower symmetry was looked for, except any that an order of spins or orbitals brings, so the crystal may be unstable against one.", "The crystal's relaxation began in space group Cm with 3 atoms in the primitive cell, and ended within 0.03 Å of the higher symmetry of space group R3m.", "Another structure of this formula, one from the Materials Project in space group Cc, lies 27 meV per atom below the crystal. That structure has a formation energy of −0.375 eV per atom and 22.5 Å³ per atom, and is listed with 6 atoms in its primitive cell. On its own mesh of k-points, that structure's gap is 5.6 eV in r²SCAN. The Materials Project or the COD lists a sample in that space group.", "No moments survive from a start with parallel spins.", "The band gap is indirect, from the zone-boundary point k = (0, 0, 1.5) to Γ. The least direct gap lies at the zone-boundary point k = (0, 0.5, 1). Here k is in the reciprocal axes of the conventional cell."]}, "run_times": {"relaxation_and_ground_state": ["r²SCAN single point, 2 runs (3 atoms, 144 k-points, spin-polarised): 4 to 8 s each on 4 vCPUs (Intel Xeon 6975P-C).", "r²SCAN relaxation, 3 runs (3 atoms): from 7 s (96 k-points, 5 steps) to 16 s (700 k-points, 2 steps) on 4 vCPUs, summing to 35 s.", "r²SCAN single point with band energies, 2 runs (3 atoms, 144 k-points): 8 s (bands at 45 k-points) and 12 s (bands at 278 k-points) on 4 vCPUs (Intel Xeon).", "Together these used 4.5 vCPU-minutes."]}}